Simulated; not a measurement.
{"material": "amorphous SiO₂/largely crystalline HfO₂ with an oxide layer of 75% Li and 25% Sc", "family": "dipole layers between amorphous silica and largely crystalline hafnia", "design": {"dopant": "Li", "codopant": "Sc", "share": 25}, "added_cations_1e14_per_cm2": {"Li": 5.44, "Sc": 1.81}, "method": "Learned potentials made this structure. NEP89 quenched the two films, and PET-MAD relaxed them, and then, with every mass set to 25 u, melted the middle of the stack at 5000 K, held it at 3200 K for 4.5 ps, cooled it to 1400 K in 9 ps and then to 100 K, and relaxed it. r²SCAN at 500 eV (PAW, Γ point, dipole correction) then relaxed it for up to 12 steps, towards 0.12 eV/Å. Atoms tagged 0 stayed where the potentials put them, and those tagged 2 moved as one body. The undoped stacks' and crystalline oxides' values were calculated beforehand in the DFT code, with the same PAW files. A threshold shift is the vacuum step of a blank, which is the same stack with a layer of HfO₂, less this stack's.", "check_against_measurements": "This method missed its check: for six elements, differences between mean shifts were 0.32 V off, where 0.25 was allowed and predicting no change gives 0.44. That supports a large change's direction, and not its size. The other quantities are unchecked. No measured shift was compared for Li. Measured with Sc alone, in other stacks: −0.05 V for a whole film of its oxide, with fixed charge taken out (Adachi et al., ECS Transactions 11(4), 157, 2007).", "limits": "There is no silicon channel, gate metal or fixed charge, and the layer was put at the interface by hand. The potentials have no explicit long-range electrostatics. PET-MAD's energies favour large dipoles more than r²SCAN's do, so it probably exaggerates differences between layers. The slab's free faces can set its gap. The melt's height is fixed by an assumed volume for each oxide, which the added thickness mostly repeats.", "note": "This is one small glass. Its step scatters from glass to glass by 0.6 to 1.2 V, depending on the layer, so only the mean of many is a prediction. A state's shares are as the DFT code divides it among the atoms, and another division would give other shares.", "zero_of_the_shifts": "The blank only adds HfO₂ to HfO₂, which should shift nothing, yet its vacuum step lies 0.26 ± 0.05 V from that of the stack with no layer, for an unknown cause. So the zero of these shifts is unsure by about that much, and those from the blank were mostly more negative than the measured ones.", "threshold_shift_of_all_cells_V": {"mean": -0.676, "standard_error": 0.066, "cells": 127, "mean_from_the_stack_with_no_layer": -0.414}, "r2SCAN": {"vacuum_step_hafnia_less_silica_eV": -0.375, "slab_gap_eV": 4.091, "highest_filled_state_shares": {"O": 0.96, "Si": 0.0, "Hf": 0.04, "Li": 0.0, "Sc": 0.0}, "lowest_empty_state_shares": {"O": 0.39, "Si": 0.02, "Hf": 0.56, "Li": 0.01, "Sc": 0.02}, "threshold_shift_V": -1.327, "largest_force_left_eV_per_angstrom": 0.111, "dopants": {"Li": {"effective_coordination_number": 3.16, "oxygen_bond_angstrom": 1.959, "share_of_its_oxygens_on_Si": 0.68, "share_of_its_oxygens_on_Hf": 0.42}, "Sc": {"effective_coordination_number": 4.72, "oxygen_bond_angstrom": 2.07, "share_of_its_oxygens_on_Si": 0.5, "share_of_its_oxygens_on_Hf": 0.5}}, "Si_O_Si_bridges": 41, "oxygens_on_one_Si": 14, "O_O_bonds": 0}, "structure_from_the_learned_potentials": {"cell_angstrom": [10.5, 10.5, 28.0], "elements": "O O O O O Si Si Si Si O Si Si O O O O O O O O Si Si O O Si Si O O O O Si O O Si Si O O Si O O Si Si Si Si O Si O O O O O O Si Si O O O Si O O O O O Si O O O O O Si O O Hf O Hf Hf Hf Hf O O O O O O O O O O O Hf O O O O O O O O O O O O O O Hf Hf Hf O O O O O Hf Hf Hf O O O O O Hf Hf Hf Hf Hf Hf O Hf O Hf Hf O O O O O Hf Hf O O Hf O O O Li O Li O O Sc Li Sc Li Li O O Li O", "tags": "01101001111001001110010101100011110000111111101110000111000000000011100122111121112121122122212112121221121221212121121212212222112211112122211211111111111111", "positions_angstrom": [[1.5, 6.109, 8.806], [9.515, 5.474, 9.539], [2.707, 1.752, 12.699], [9.453, 1.032, 5.479], [9.283, 1.231, 17.948], [4.208, 8.184, 6.484], [9.647, 2.476, 6.274], [9.648, 7.971, 11.764], [2.093, 6.524, 15.905], [3.663, 9.026, 10.516], [8.103, 4.697, 9.677], [3.072, 6.487, 8.673], [7.533, 4.379, 8.176], [1.602, 3.813, 11.278], [8.498, 3.562, 5.861], [2.8, 2.696, 7.798], [2.213, 1.468, 10.099], [2.738, 7.136, 12.226], [5.429, 7.389, 11.831], [9.347, 2.106, 7.837], [7.524, 4.675, 6.589], [7.364, 2.505, 11.32], [7.769, 8.031, 7.918], [6.698, 10.007, 13.709], [6.704, 9.218, 7.948], [0.022, 6.664, 9.12], [8.001, 7.911, 11.537], [3.265, 4.152, 5.714], [8.193, 6.123, 6.205], [9.105, 8.671, 5.678], [1.754, 2.229, 11.466], [5.168, 1.622, 13.63], [9.541, 0.376, 9.869], [5.191, 0.008, 13.248], [9.963, 10.041, 5.991], [0.976, 9.902, 5.471], [5.645, 8.907, 6.763], [2.952, 1.328, 8.663], [5.376, 0.012, 11.579], [5.792, 4.232, 14.912], [6.914, 6.716, 11.91], [3.898, 7.562, 11.224], [9.618, 0.54, 11.448], [3.807, 2.591, 13.617], [7.122, 5.563, 10.727], [2.338, 2.895, 6.242], [8.089, 1.035, 11.742], [3.84, 6.429, 10.077], [10.005, 6.849, 12.878], [3.351, 7.867, 7.837], [0.69, 3.065, 6.11], [9.98, 10.101, 7.613], [4.397, 5.188, 6.352], [4.816, 10.114, 10.091], [5.998, 9.22, 9.416], [8.989, 8.326, 14.981], [5.934, 4.643, 6.149], [2.359, 10.478, 6.086], [3.961, 5.355, 7.92], [3.424, 9.337, 5.664], [2.252, 0.192, 7.718], [2.692, 1.472, 5.492], [4.458, 0.77, 8.927], [8.807, 7.499, 6.811], [10.143, 7.243, 7.674], [4.354, 6.725, 5.737], [10.44, 7.717, 10.362], [8.553, 3.339, 10.474], [6.022, 2.556, 10.537], [9.003, 0.622, 8.394], [7.481, 0.161, 7.965], [4.052, 9.616, 13.868], [3.934, 5.183, 22.1], [5.084, 3.432, 22.525], [5.756, 8.754, 17.944], [7.387, 5.356, 18.236], [0.073, 2.759, 15.026], [8.094, 10.045, 15.121], [10.334, 3.441, 22.529], [3.425, 2.792, 15.161], [4.13, 7.347, 18.582], [1.215, 3.433, 18.928], [2.642, 3.439, 22.476], [3.977, 3.989, 12.779], [5.404, 5.183, 20.711], [0.039, 3.535, 16.797], [9.264, 5.692, 18.206], [5.403, 8.685, 20.708], [10.33, 10.44, 22.524], [2.515, 8.666, 18.355], [7.888, 10.439, 22.474], [7.93, 8.688, 20.517], [5.405, 1.686, 20.706], [4.039, 9.784, 17.693], [2.639, 10.436, 22.471], [0.462, 6.201, 15.871], [7.139, 6.352, 13.499], [2.683, 1.691, 20.516], [0.919, 4.025, 13.781], [2.681, 8.69, 20.512], [8.9, 4.212, 14.796], [5.081, 10.435, 22.521], [5.079, 6.933, 22.524], [6.553, 2.17, 16.424], [9.233, 6.37, 14.754], [1.269, 10.441, 20.998], [7.394, 1.48, 18.174], [7.932, 5.187, 20.519], [10.33, 6.938, 22.525], [6.67, 7.066, 18.871], [7.887, 6.942, 22.474], [2.302, 8.06, 16.376], [6.523, 3.435, 20.999], [0.664, 1.646, 17.924], [1.272, 3.442, 21.0], [2.521, 5.374, 17.033], [1.005, 1.29, 16.039], [7.934, 1.691, 20.518], [6.29, 0.032, 18.966], [7.891, 3.439, 22.476], [3.772, 5.353, 18.629], [3.932, 8.684, 22.097], [9.182, 8.688, 22.102], [0.546, 5.115, 17.993], [6.518, 6.935, 21.0], [9.185, 5.188, 22.103], [2.638, 6.94, 22.467], [3.937, 1.685, 22.1], [1.438, 6.847, 18.862], [7.352, 3.004, 14.621], [6.52, 10.436, 20.999], [0.153, 8.69, 20.712], [5.372, 5.29, 17.2], [7.222, 9.972, 16.817], [1.426, 10.416, 18.779], [7.671, 6.115, 16.183], [9.186, 1.69, 22.103], [5.922, 6.219, 15.336], [0.155, 1.694, 20.713], [2.683, 5.185, 20.514], [1.268, 6.939, 20.996], [2.974, 6.245, 14.602], [7.366, 3.28, 12.718], [0.153, 5.189, 20.71], [4.894, 3.875, 11.057], [6.931, 3.423, 18.812], [3.929, 9.265, 15.762], [5.439, 7.983, 16.078], [4.047, 3.372, 18.348], [4.802, 3.303, 16.5], [2.977, 8.101, 13.78], [2.33, 5.127, 12.864], [10.239, 3.864, 11.85], [4.022, 1.688, 19.184], [0.228, 1.638, 11.893], [8.856, 1.459, 14.759], [7.174, 9.734, 11.773], [9.846, 9.577, 12.146]]}, "structure_after_r2SCAN": {"cell_angstrom": [10.5, 10.5, 28.0], "elements": "O O O O O Si Si Si Si O Si Si O O O O O O O O Si Si O O Si Si O O O O Si O O Si Si O O Si O O Si Si Si Si O Si O O O O O O Si Si O O O Si O O O O O Si O O O O O Si O O Hf O Hf Hf Hf Hf O O O O O O O O O O O Hf O O O O O O O O O O O O O O Hf Hf Hf O O O O O Hf Hf Hf O O O O O Hf Hf Hf Hf Hf Hf O Hf O Hf Hf O O O O O Hf Hf O O Hf O O O Li O Li O O Sc Li Sc Li Li O O Li O", "tags": "01101001111001001110010101100011110000111111101110000111000000000011100122111121112121122122212112121221121221212121121212212222112211112122211211111111111111", "positions_angstrom": [[1.5, 6.109, 8.806], [9.502, 5.547, 9.551], [2.642, 1.914, 12.666], [9.453, 1.032, 5.479], [9.121, 1.72, 17.847], [4.208, 8.184, 6.484], [9.647, 2.476, 6.274], [9.613, 8.128, 11.698], [1.997, 6.881, 15.814], [3.637, 9.101, 10.48], [8.079, 4.786, 9.674], [3.072, 6.487, 8.673], [7.533, 4.379, 8.176], [1.587, 3.936, 11.185], [8.498, 3.562, 5.861], [2.8, 2.696, 7.798], [2.204, 1.522, 10.084], [2.66, 7.269, 12.145], [5.389, 7.509, 11.789], [9.347, 2.106, 7.837], [7.524, 4.675, 6.589], [7.32, 2.633, 11.296], [7.769, 8.031, 7.918], [6.615, 10.199, 13.694], [6.704, 9.218, 7.948], [0.034, 6.711, 9.129], [7.97, 8.082, 11.418], [3.265, 4.152, 5.714], [8.193, 6.123, 6.205], [9.105, 8.671, 5.678], [1.724, 2.358, 11.403], [5.078, 1.795, 13.576], [9.502, 0.413, 9.872], [5.124, 0.186, 13.193], [9.963, 10.041, 5.991], [0.976, 9.902, 5.471], [5.645, 8.907, 6.763], [2.952, 1.328, 8.663], [5.373, 0.127, 11.532], [5.657, 4.607, 14.838], [6.896, 6.886, 11.836], [3.863, 7.643, 11.184], [9.591, 0.676, 11.436], [3.731, 2.771, 13.565], [7.098, 5.703, 10.678], [2.338, 2.895, 6.242], [8.072, 1.19, 11.743], [3.843, 6.471, 10.072], [9.935, 7.045, 12.839], [3.351, 7.867, 7.837], [0.69, 3.065, 6.11], [9.98, 10.101, 7.613], [4.397, 5.188, 6.352], [4.825, 10.143, 10.077], [5.983, 9.216, 9.404], [8.929, 8.66, 14.908], [5.934, 4.643, 6.149], [2.359, 10.478, 6.086], [3.961, 5.355, 7.92], [3.424, 9.337, 5.664], [2.252, 0.192, 7.718], [2.692, 1.472, 5.492], [4.458, 0.77, 8.927], [8.807, 7.499, 6.811], [10.143, 7.243, 7.674], [4.354, 6.725, 5.737], [10.443, 7.817, 10.322], [8.546, 3.464, 10.509], [6.031, 2.675, 10.422], [9.003, 0.622, 8.394], [7.481, 0.161, 7.965], [3.944, 9.804, 13.742], [3.74, 5.676, 21.987], [4.89, 3.926, 22.412], [5.587, 9.214, 17.845], [7.233, 5.836, 18.126], [-0.106, 3.092, 14.955], [8.012, 10.357, 15.1], [10.14, 3.935, 22.416], [3.339, 3.052, 15.09], [3.948, 7.809, 18.522], [1.042, 3.899, 18.84], [2.448, 3.933, 22.363], [3.917, 4.15, 12.704], [5.211, 5.677, 20.598], [-0.022, 3.955, 16.679], [9.113, 6.115, 18.025], [5.21, 9.178, 20.596], [10.137, 10.934, 22.411], [2.332, 9.115, 18.231], [7.695, 10.933, 22.361], [7.737, 9.182, 20.404], [5.212, 2.18, 20.593], [3.862, 10.212, 17.545], [2.446, 10.93, 22.358], [0.373, 6.555, 15.757], [7.122, 6.606, 13.43], [2.49, 2.185, 20.404], [0.774, 4.265, 13.642], [2.488, 9.184, 20.399], [8.747, 4.529, 14.76], [4.888, 10.929, 22.408], [4.885, 7.427, 22.411], [6.382, 2.57, 16.37], [9.095, 6.691, 14.711], [1.076, 10.935, 20.886], [7.243, 1.974, 18.131], [7.739, 5.681, 20.406], [10.136, 7.431, 22.412], [6.494, 7.531, 18.762], [7.694, 7.435, 22.362], [2.184, 8.431, 16.241], [6.329, 3.929, 20.886], [0.511, 2.105, 17.838], [1.079, 3.935, 20.888], [2.406, 5.796, 17.0], [0.826, 1.636, 15.973], [7.74, 2.184, 20.405], [6.082, 0.533, 18.843], [7.698, 3.932, 22.363], [3.679, 5.805, 18.576], [3.738, 9.178, 21.984], [8.989, 9.182, 21.989], [0.412, 5.57, 17.892], [6.325, 7.429, 20.887], [8.992, 5.681, 21.99], [2.444, 7.434, 22.354], [3.744, 2.179, 21.987], [1.22, 7.349, 18.743], [7.195, 3.346, 14.581], [6.327, 10.93, 20.886], [-0.04, 9.184, 20.599], [5.219, 5.731, 17.099], [7.103, 10.298, 16.758], [1.255, 10.872, 18.678], [7.495, 6.51, 16.079], [8.992, 2.184, 21.99], [5.744, 6.61, 15.241], [-0.038, 2.188, 20.6], [2.489, 5.679, 20.402], [1.074, 7.433, 20.883], [2.911, 6.512, 14.549], [7.18, 3.449, 12.659], [-0.04, 5.683, 20.597], [4.934, 4.006, 11.058], [6.773, 3.912, 18.702], [3.755, 9.591, 15.649], [5.294, 8.365, 16.003], [3.925, 3.82, 18.297], [4.653, 3.719, 16.439], [2.771, 8.386, 13.634], [2.268, 5.293, 12.822], [10.239, 4.02, 11.722], [3.864, 2.129, 19.095], [0.196, 1.784, 11.82], [8.693, 1.784, 14.704], [7.166, 9.894, 11.83], [9.83, 9.714, 12.12]]}, "run_times": ["melt and quench of 2 cells with the learned potential PET-MAD, 64 runs (158 atoms): 2,094 to 6,253 s each on 4 vCPUs (AMD EPYC, Intel Xeon).", "r²SCAN relaxation, 127 runs (158 atoms): 86 to 1,004 s each on 16 vCPUs (AMD EPYC, Intel Xeon).", "HSE06 single point, 4 runs (158 atoms): 359 to 595 s each on 16 vCPUs (AMD EPYC, Intel Xeon)."]}